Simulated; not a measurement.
{"formula": "K3NaAg2P2", "space_group": "Pm", "property": "electric field gradients and quadrupole couplings", "method": {"name": "r²SCAN+rVV10", "program": "dft", "known_error": "In our tests on 74 crystals, 83 quadrupole couplings of various elements lay typically 10% from the measured ones, and within 25% four times in five, though small ones can be far off."}, "notes": ["The gradients are for atoms at rest. Vzz is the tensor's principal value of largest size. A coupling is the size of eQVzz/h, for the isotope's tabulated quadrupole moment Q (Stone, IAEA, INDC(NDS)-0833, 2021). A site's number counts its element's sites in the structure's order.", "The remaining notes are on the crystal's structure and ground state.", "The gap in r²SCAN+rVV10 is typically 20 to 30% too narrow, by our tests."], "structure": {"cell": {"a": 6.013, "b": 5.771, "c": 6.166, "beta": 102.46}, "sites": [["K", "1a", 0, 0, 0], ["K", "1a", 0.3503, 0, 0.6671], ["K", "1b", 0.0781, 0.5, 0.3795], ["Na", "1b", 0.7116, 0.5, 0.7045], ["Ag", "2c", 0.544, 0.2498, 0.1976], ["P", "1a", 0.7968, 0, 0.461], ["P", "1b", 0.3053, 0.5, 0.9238]], "relaxed_in": "r²SCAN+rVV10", "starting_structure": "a calculated one from the Open Quantum Materials Database"}, "values": {"sites": {"K1": {"Vzz_1e21_V_per_m2": -1.39, "asymmetry": 0.33, "isotope": "39K", "quadrupole_coupling_size_MHz": 2.03, "highest_NQR_line_MHz": 1.03}, "K2": {"Vzz_1e21_V_per_m2": -1.26, "asymmetry": 0.54, "isotope": "39K", "quadrupole_coupling_size_MHz": 1.83, "highest_NQR_line_MHz": 0.958}, "K3": {"Vzz_1e21_V_per_m2": -1.29, "asymmetry": 0.39, "isotope": "39K", "quadrupole_coupling_size_MHz": 1.89, "highest_NQR_line_MHz": 0.967}, "Na": {"Vzz_1e21_V_per_m2": -0.63, "asymmetry": 0.69, "Vzz_axis": "along its bonds to K and P", "isotope": "23Na", "quadrupole_coupling_size_MHz": 1.58, "highest_NQR_line_MHz": 0.85}, "Ag": {"Vzz_1e21_V_per_m2": -22.6, "asymmetry": 0.25}, "P1": {"Vzz_1e21_V_per_m2": -3.5, "asymmetry": 0.22}, "P2": {"Vzz_1e21_V_per_m2": 2.37, "asymmetry": 0.18}}}, "ground_state": {"method": "r²SCAN+rVV10", "program": "dft", "energy_above_hull_meV_per_atom": 19, "magnetic_order": "none"}, "run_times": {"this_property": ["r²SCAN+rVV10 single point with electric field gradients (8 atoms, 180 k-points): 23 s on 4 vCPUs (AMD EPYC)."]}}